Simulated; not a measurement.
{"material": "Ir(111) on PtCoO₂(01−12) (delafossite structure)", "family": "metal films on metallic oxides", "design": {"metal": "Ir(111)", "substrate": "PtCoO2(01-12)"}, "interface": "Ir(111) on PtCoO₂(01−12) (delafossite structure)", "metal_structure": "fcc", "model": "A clean film on a clean face, at 0 K. It is strained to a common cell with at least six of its atoms to a layer, and never to a smaller one or a multiple of that, even where the two lattices match, so it usually meets the face at many different sites. The work of adhesion is the work to part them, or twice the metal's surface energy if that is less. The contact angle follows from it by the Young–Dupré equation.", "method": "r²SCAN+rVV10 with PAW at 450 eV, in the DFT code. The learned potential PET-MAD searched for the face's reconstruction and the film's placing, and DFT relaxed the lowest that it found, with the ceramic's lower half held and the film's outer layers rigid. There is no dipole correction. Each material's crystal and surface energy, and an insulator's band edges, were calculated once beforehand, and aren't among this design's timed runs.", "check_against_measurements": {"summary": "No measurement of wetting was found for these crystals, so the values are unchecked. On insulating oxides and halides, the same method's changes were 0.73 J/m² off, against 0.84 for predicting none.", "properties": {}}, "known_limit": "The work to part is the strained film's, while the metal's surface energy is the unstrained one. The contact angle, the cap on the work of adhesion and any interface energy therefore mix the two, and may be biased where the strain changes the film's area by over 5%, as it does in this cell. The size of that bias wasn't calculated. There is no Hubbard U, and no spin unless the metal is a magnet, so the oxide's metal ions at the cut face may be poorly described.", "work_of_adhesion_J_per_m2": 2.36, "work_to_part_J_per_m2": 2.36, "work_to_part_before_sides_relax_J_per_m2": 2.67, "work_to_part_by_PET_MAD_J_per_m2": 1.94, "given_back_as_sides_relax_J_per_m2": {"film": 0.07, "ceramic": 0.23}, "contact_angle_degrees": 101, "metal_surface_energy_J_per_m2": 2.91, "ceramic_surface_energy_mean_of_both_faces_J_per_m2": 1.89, "first_layer_above_highest_ceramic_atom_angstrom": 1.99, "first_layer_to_nearest_ceramic_atom": {"Ir–O": {"least_angstrom": 2.1, "mean_angstrom": 2.71, "film_atoms": 12, "film_atoms_near_the_least": 4, "near_means_within_angstrom": 0.35}, "Ir–Co": {"least_angstrom": 2.48, "mean_angstrom": 3.13, "film_atoms": 12, "film_atoms_near_the_least": 4, "near_means_within_angstrom": 0.35}, "Ir–Pt": {"least_angstrom": 2.63, "mean_angstrom": 3.17, "film_atoms": 12, "film_atoms_near_the_least": 5, "near_means_within_angstrom": 0.35}}, "in_the_top_angstrom_of_a_cell_of_the_bare_face": "1 O, 1 Co and 1 Pt", "area_angstrom2": 69.0, "film_principal_strains": [-0.0378, -0.0607], "angle_as_laid_between_film_shortest_in_plane_bond_and_face_shortest_repeat_degrees": 23.6, "k_mesh": [4, 3, 1], "crystals": ["PtCoO₂ is indexed in R-3m, with a = 2.811 Å, c = 17.763 Å, as DFT relaxed it. It started from the Materials Project's entry mp-19210, which PET-MAD relaxed first."], "structure_relaxed_by_PET_MAD": {"cell_angstrom": [[2.811, 6.14, 0.0], [-8.434, 6.14, 0.0], [0.0, 0.0, 27.887]], "elements": ["O", "O", "O", "O", "Co", "Co", "Co", "Co", "Pt", "Pt", "Pt", "Pt", "O", "O", "O", "O", "O", "O", "O", "O", "Co", "Co", "Co", "Co", "Pt", "Pt", "Pt", "Pt", "O", "O", "O", "O", "O", "O", "O", "O", "Co", "Co", "Co", "Co", "Pt", "Pt", "Pt", "Pt", "O", "O", "O", "O", "O", "O", "O", "O", "Co", "Co", "Co", "Co", "Pt", "Pt", "Pt", "Pt", "O", "O", "O", "O", "Ir", "Ir", "Ir", "Ir", "Ir", "Ir", "Ir", "Ir", "Ir", "Ir", "Ir", "Ir", "Ir", "Ir", "Ir", "Ir", "Ir", "Ir", "Ir", "Ir", "Ir", "Ir", "Ir", "Ir", "Ir", "Ir", "Ir", "Ir", "Ir", "Ir", "Ir", "Ir", "Ir", "Ir", "Ir", "Ir", "Ir", "Ir", "Ir", "Ir", "Ir", "Ir", "Ir", "Ir", "Ir", "Ir", "Ir", "Ir"], "positions_angstrom": [[-5.624, 9.327, 5.5], [-2.812, 9.327, 5.5], [-0.001, 3.188, 5.5], [-2.812, 3.188, 5.5], [-4.218, 10.397, 6.016], [-4.218, 4.258, 6.016], [1.405, 4.258, 6.016], [-1.407, 4.258, 6.016], [-5.624, 7.451, 6.072], [-2.812, 7.451, 6.072], [-0.001, 1.312, 6.072], [-0.001, 7.451, 6.072], [-5.623, 11.619, 6.495], [-5.623, 5.479, 6.495], [-0.001, 5.479, 6.495], [-2.812, 5.479, 6.495], [-4.217, 9.992, 7.828], [-4.217, 3.852, 7.828], [1.406, 3.852, 7.828], [-1.406, 3.852, 7.828], [-5.623, 11.143, 8.325], [-5.623, 5.004, 8.325], [0.0, 5.004, 8.325], [-2.811, 5.004, 8.325], [-4.217, 8.072, 8.358], [-1.405, 8.072, 8.358], [-7.028, 8.072, 8.358], [-1.405, 1.933, 8.358], [-4.217, 6.148, 8.867], [-1.406, 6.148, 8.867], [-7.028, 6.148, 8.867], [1.406, 6.148, 8.867], [-5.613, 10.651, 10.171], [-5.634, 4.501, 10.165], [0.013, 4.51, 10.16], [-2.816, 4.499, 10.151], [-7.03, 5.659, 10.718], [-4.226, 5.628, 10.696], [1.423, 5.656, 10.69], [-1.407, 5.638, 10.674], [-5.623, 8.72, 10.708], [-2.827, 8.708, 10.681], [0.016, 2.58, 10.692], [-2.811, 2.567, 10.664], [-5.612, 6.786, 11.244], [-2.826, 6.768, 11.204], [0.008, 0.669, 11.24], [0.001, 6.788, 11.191], [-7.028, 5.196, 12.581], [-4.229, 5.1, 12.542], [1.452, 5.153, 12.513], [-1.418, 5.093, 12.475], [-5.587, 6.321, 13.105], [-2.809, 6.252, 13.044], [-0.012, 0.181, 13.17], [0.002, 6.215, 13.029], [-4.181, 9.412, 13.061], [-4.229, 3.156, 13.027], [1.42, 3.242, 13.076], [-1.453, 3.188, 13.003], [-4.145, 7.474, 13.55], [-1.422, 7.328, 13.488], [-6.97, 7.432, 13.602], [-1.512, 1.285, 13.616], [-1.997, 3.906, 15.597], [0.614, 7.459, 15.71], [0.343, 4.918, 15.153], [-4.091, 5.448, 15.711], [-1.512, 9.054, 15.714], [-1.755, 6.504, 15.379], [-6.276, 6.972, 15.524], [-3.624, 10.555, 15.633], [-3.893, 8.001, 15.59], [-8.327, 8.576, 15.806], [-5.763, 12.08, 15.712], [-5.987, 9.568, 15.632], [-1.124, 5.147, 17.771], [-1.364, 2.592, 17.958], [1.203, 6.144, 17.957], [-3.231, 6.667, 17.906], [-3.47, 4.114, 17.956], [-0.882, 7.677, 17.902], [-5.348, 8.198, 17.891], [-5.592, 5.653, 17.879], [-3.006, 9.208, 17.894], [-7.451, 9.745, 17.958], [-7.691, 7.172, 17.95], [-5.112, 10.752, 17.935], [-0.266, 6.333, 20.173], [-0.5, 3.774, 20.173], [-0.734, 1.216, 20.173], [-2.374, 7.868, 20.173], [-2.608, 5.309, 20.173], [-2.843, 2.751, 20.173], [-4.483, 9.402, 20.173], [-4.717, 6.844, 20.173], [-4.951, 4.286, 20.173], [-6.591, 10.937, 20.173], [-6.826, 8.379, 20.173], [-7.06, 5.821, 20.173], [-1.984, 3.945, 22.387], [0.593, 7.526, 22.387], [0.359, 4.968, 22.387], [-4.092, 5.48, 22.387], [-1.515, 9.061, 22.387], [-1.749, 6.503, 22.387], [-6.201, 7.015, 22.387], [-3.624, 10.596, 22.387], [-3.858, 8.038, 22.387], [-8.309, 8.55, 22.387], [-5.732, 12.131, 22.387], [-5.966, 9.573, 22.387]]}, "structure_relaxed_by_DFT": {"cell_angstrom": [[2.811, 6.14, 0.0], [-8.434, 6.14, 0.0], [0.0, 0.0, 27.887]], "elements": ["O", "O", "O", "O", "Co", "Co", "Co", "Co", "Pt", "Pt", "Pt", "Pt", "O", "O", "O", "O", "O", "O", "O", "O", "Co", "Co", "Co", "Co", "Pt", "Pt", "Pt", "Pt", "O", "O", "O", "O", "O", "O", "O", "O", "Co", "Co", "Co", "Co", "Pt", "Pt", "Pt", "Pt", "O", "O", "O", "O", "O", "O", "O", "O", "Co", "Co", "Co", "Co", "Pt", "Pt", "Pt", "Pt", "O", "O", "O", "O", "Ir", "Ir", "Ir", "Ir", "Ir", "Ir", "Ir", "Ir", "Ir", "Ir", "Ir", "Ir", "Ir", "Ir", "Ir", "Ir", "Ir", "Ir", "Ir", "Ir", "Ir", "Ir", "Ir", "Ir", "Ir", "Ir", "Ir", "Ir", "Ir", "Ir", "Ir", "Ir", "Ir", "Ir", "Ir", "Ir", "Ir", "Ir", "Ir", "Ir", "Ir", "Ir", "Ir", "Ir", "Ir", "Ir", "Ir", "Ir"], "positions_angstrom": [[-5.624, 9.327, 5.5], [-2.812, 9.327, 5.5], [-0.001, 3.188, 5.5], [-2.812, 3.188, 5.5], [-4.218, 10.397, 6.016], [-4.218, 4.258, 6.016], [1.405, 4.258, 6.016], [-1.407, 4.258, 6.016], [-5.624, 7.451, 6.072], [-2.812, 7.451, 6.072], [-0.001, 1.312, 6.072], [-0.001, 7.451, 6.072], [-5.623, 11.619, 6.495], [-5.623, 5.479, 6.495], [-0.001, 5.479, 6.495], [-2.812, 5.479, 6.495], [-4.217, 9.992, 7.828], [-4.217, 3.852, 7.828], [1.406, 3.852, 7.828], [-1.406, 3.852, 7.828], [-5.623, 11.143, 8.325], [-5.623, 5.004, 8.325], [0.0, 5.004, 8.325], [-2.811, 5.004, 8.325], [-4.217, 8.072, 8.358], [-1.405, 8.072, 8.358], [-7.028, 8.072, 8.358], [-1.405, 1.933, 8.358], [-4.217, 6.148, 8.867], [-1.406, 6.148, 8.867], [-7.028, 6.148, 8.867], [1.406, 6.148, 8.867], [-5.618, 10.648, 10.168], [-5.63, 4.495, 10.161], [0.01, 4.499, 10.163], [-2.814, 4.485, 10.15], [-7.031, 5.661, 10.706], [-4.219, 5.626, 10.689], [1.415, 5.65, 10.703], [-1.405, 5.629, 10.682], [-5.62, 8.721, 10.693], [-2.822, 8.703, 10.672], [0.011, 2.57, 10.68], [-2.811, 2.551, 10.66], [-5.609, 6.79, 11.22], [-2.816, 6.769, 11.201], [0.003, 0.662, 11.217], [-0.006, 6.774, 11.212], [-7.023, 5.204, 12.539], [-4.223, 5.092, 12.507], [1.434, 5.148, 12.533], [-1.417, 5.093, 12.479], [-5.576, 6.299, 13.074], [-2.82, 6.235, 13.043], [-0.005, 0.187, 13.15], [-0.007, 6.206, 13.069], [-4.174, 9.411, 12.982], [-4.228, 3.138, 12.98], [1.421, 3.208, 13.021], [-1.461, 3.178, 12.968], [-4.14, 7.487, 13.496], [-1.434, 7.319, 13.501], [-6.94, 7.43, 13.546], [-1.521, 1.284, 13.565], [-1.975, 4.053, 15.505], [0.669, 7.631, 15.612], [0.372, 5.097, 15.48], [-4.07, 5.582, 15.59], [-1.497, 9.199, 15.612], [-1.722, 6.653, 15.475], [-6.229, 7.114, 15.547], [-3.594, 10.696, 15.532], [-3.852, 8.13, 15.547], [-8.284, 8.705, 15.646], [-5.709, 12.212, 15.619], [-5.949, 9.692, 15.472], [-1.101, 5.271, 17.743], [-1.334, 2.715, 17.825], [1.241, 6.275, 17.827], [-3.2, 6.795, 17.799], [-3.44, 4.241, 17.826], [-0.852, 7.817, 17.798], [-5.322, 8.334, 17.799], [-5.556, 5.78, 17.754], [-2.978, 9.344, 17.792], [-7.416, 9.876, 17.826], [-7.668, 7.314, 17.829], [-5.079, 10.884, 17.826], [-0.237, 6.463, 20.076], [-0.471, 3.905, 20.076], [-0.705, 1.346, 20.076], [-2.345, 7.998, 20.076], [-2.579, 5.44, 20.076], [-2.814, 2.881, 20.076], [-4.454, 9.533, 20.076], [-4.688, 6.974, 20.076], [-4.922, 4.416, 20.076], [-6.562, 11.067, 20.076], [-6.796, 8.509, 20.076], [-7.031, 5.951, 20.076], [-1.955, 4.075, 22.29], [0.622, 7.656, 22.29], [0.388, 5.098, 22.29], [-4.063, 5.61, 22.29], [-1.486, 9.191, 22.29], [-1.72, 6.633, 22.29], [-6.172, 7.145, 22.29], [-3.595, 10.726, 22.29], [-3.829, 8.168, 22.29], [-8.28, 8.68, 22.29], [-5.703, 12.261, 22.29], [-5.938, 9.703, 22.29]]}, "run_times": ["search of a film's placings with PET-MAD (112 atoms): 105 s on 16 vCPUs (AMD EPYC).", "r²SCAN+rVV10 relaxation of a slab, 5 runs (48 to 112 atoms): 105 to 970 s each on 16 vCPUs (AMD EPYC, Intel Xeon)."]}